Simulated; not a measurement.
{"formula": "Tl3Ce3SnS8", "space_group": "R-3m", "property": "band gap", "method": {"name": "HSE06, without phonons or spin–orbit coupling", "program": "dft", "known_error": "We have no test on such magnets, and in our tests on 44 magnetic insulators of 3d metals HSE06 missed the measured gap by 0.7 eV on average."}, "notes": ["The least direct gap is taken within one spin.", "Spin–orbit coupling, which is left out, may narrow or close this gap.", "In our tests on 202 insulators with thallium, it took 0.15 eV off the gap in the median, and up to 1.0.", "HSE06 with spin–orbit coupling isn't set up here for magnets.", "Coordinates of k are in the reciprocal axes of the conventional cell.", "The remaining notes are on the crystal's structure and ground state.", "r²SCAN leaves the 4f electron of trivalent Ce at the Fermi level, which can make an insulator a metal. A partly filled 4f shell has several states in r²SCAN, and a calculation can end in one that is up to 0.1 eV per atom above the lowest.", "r²SCAN+rVV10 can give a metal moments that are too large, or that the real one lacks, and can choose the wrong order."], "caution": "The crystal's structure or ground state is in some doubt; see the notes after the results.", "values": {"band_gap_eV": 0.55, "gap_type": "indirect", "valence_top_at": "zone-boundary point k = (0, 0, 1.5)", "conduction_bottom_at": "Γ", "least_direct_gap_eV": 0.6, "least_direct_gap_at": "zone-boundary point k = (0, 0, 1.5)", "band_gap_with_spin_orbit_eV": null}, "structure": {"cell": {"a": 8.179, "c": 22.39}, "sites": [["Tl", "9d", 0.5, 0, 0.5], ["Ce", "9e", 0.5, 0, 0], ["Sn", "3a", 0, 0, 0], ["S", "6c", 0, 0, 0.2647], ["S", "18h", 0.1771, 0.8229, 0.6016]], "relaxed_in": "r²SCAN+rVV10", "starting_structure": "a calculated one from the Alexandria database"}, "ground_state": {"method": "r²SCAN+rVV10", "program": "dft", "energy_above_hull_meV_per_atom": 65, "band_gap_eV": 0.0, "band_gap_with_spin_orbit_eV": 0.0, "magnetic_order": "ferrimagnetic", "kind_of_order_is_decided_in_this_method": false}, "notes_on_the_results": {"notes": ["Both edges belong to the majority spin.", "The structure was relaxed as a metal's, since r²SCAN+rVV10 leaves it no gap.", "The remaining notes are on the crystal's structure and ground state.", "The magnetic order is undecided, since the lowest states are too close to rank with confidence.", "The magnetic order is in doubt, since the runs that ranked the orders may have filled the orbitals differently."]}, "run_times": {"this_property": ["HSE06 single point with band energies, 2 runs (15 atoms, 36 k-points, spin-polarised): 18 min (bands at 5 k-points) and 29 min (bands at 8 k-points) on 16 vCPUs (Intel Xeon).", "HSE06 single point with band energies (15 atoms, 36 k-points, bands at 8 k-points, spin-polarised): 6.6 min on 32 vCPUs (Intel Xeon).", "PBEsol+U single point, with its SCF unconverged, 2 runs (15 atoms, 9 k-points, spin-polarised): 2.3 to 9.9 min each on 4 vCPUs (Intel Xeon).", "PBEsol+U single point, 2 runs (15 atoms, 9 k-points, spin-polarised): 29 s to 7.7 min each on 4 vCPUs (Intel Xeon).", "PBEsol+U search for the lowest filling of the orbitals (15 atoms, 9 k-points, spin-polarised, light settings): 53 s on 4 vCPUs (Intel Xeon).", "Together these used 18 vCPU-hours."]}}